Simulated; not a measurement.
{"formula": "Na2PdC2", "space_group": "P-3m1", "property": "Bader charges", "method": {"name": "r²SCAN, with Bader's analysis of the density", "program": "our DFT code", "known_error": "In our tests on over 100 crystals, our DFT code's and VASP's mean charges of an element differed by 0.01 e in the median, and by about 0.3 e at most, in perchlorates, where our DFT code's match a calculation with all the electrons."}, "notes": ["A Bader charge is not an oxidation state: in a salt it's usually smaller, and in an alloy it also counts how the atoms share the space.", "Our own script averages the atoms' charges, and gives any maximum of the density on a bond between two like atoms of a non-metal or metalloid to those atoms.", "The remaining notes are on the crystal's structure and ground state.", "In an intermetallic compound, boride, carbide or silicide of a transition metal, the gap in r²SCAN can be too wide as well as too narrow."], "values": {"mean_charges_e": {"Na": 0.84, "Pd": -0.31, "C": -0.68}, "mean_basin_volumes_Å3": {"Na": 9.9, "Pd": 32.7, "C": 18.5}}, "structure": {"cell": {"a": 4.44, "c": 5.245}, "sites": [["Na", "2d", "1/3", "2/3", 0.2812], ["Pd", "1a", 0, 0, 0], ["C", "2c", 0, 0, 0.3799]], "relaxed_in": "r²SCAN", "starting_structure": "a calculated one from the Materials Project"}, "ground_state": {"method": "r²SCAN", "program": "our DFT code", "energy_above_hull_meV_per_atom": 23, "magnetic_order": "none"}, "run_times": {"this_property": ["Our DFT code, r²SCAN single point with Bader charges (5 atoms, 525 k-points): 6 s on 4 vCPUs (AMD EPYC)."]}}